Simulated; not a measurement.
{"step": "Al(N(CH3)2)Br2* → AlBr2* + N(CH3)2*", "face": "D0₂₃-ZrAl₃(110)", "about": "Part of a network of reactions for the thermal atomic layer deposition of ZrAl3 on itself. The slab was cut from the crystal at rev-vdW-DF2's lattice (a = 4.007, c = 17.296 Å), and is 8.6 Å thick, with its lowest 57% of atoms held and Al outermost. In rev-vdW-DF2 it had the lowest surface energy of 26 endings of 5 low-index faces that aren't polar, each in its smallest cell, at chemical potentials midway between those of the film's equilibria with its two neighbouring solids. In rev-vdW-DF2's tests of this slab with Cl, CO and an adatom, a finer k-mesh than the energies' moved an energy of adsorption by up to 0.03 eV (1.9%), a wider cell (where the site was the same) by 0.01 eV (0.7%), and more held layers by 0.05 eV (3.6%), where the percentages are of those energies' mean size. The film is taken to be this form of the crystal, though it may grow in another, or be amorphous.", "method": "Plane-wave PAW DFT in our DFT code. rev-vdW-DF2 made the structures and vibrations, from starts that learned potentials proposed, and r²SCAN+rVV10, optB88-vdW and RPBE are single points on those structures. optB88-vdW is close kin to rev-vdW-DF2, so their agreement shows little, and RPBE has no dispersion, so it binds large fragments too weakly. A star marks what is adsorbed. Each fragment is alone in its cell on a clean face, where a film that grows is crowded and rough. Energies are electronic, with no zero-point energy unless they say so. The slab is Al66Zr18, with its lowest 48 atoms held, in a cell of 1.47 nm² by 25 Å, with a dipole correction. Its k-mesh is 2×2 shifted for structures and 3×3 shifted for energies, which are extrapolated from a Gaussian smearing of 0.2 eV. Each energy had a search for lower electronic states. rev-vdW-DF2's also tested for a magnet, and the other methods have spin only where it found one. Wavenumbers are with the slab held still, so by the reduced mass the stretch of a bond to one of its atoms is too low, by up to about half where that atom is much the lighter. Reactants and products are each at their lowest found, and apart, from runs that aren't among those timed here. Free molecules and solids were relaxed in rev-vdW-DF2 too, in cells and meshes of their own, and each method has one cutoff for them and the slab. Atoms count as bonded within 1.22 times the sum of their covalent radii plus 0.1 Å, and hollows of different stacking aren't told apart.", "search": "The learned potential PET-MAD began 18 scans and 40 guesses with the bonds half made, and refined the lowest, which it also tried at 24 other places. Another learned potential climbed from 32 copies of the lowest tops. DFT tried 2 of the lowest paths, and a lower one may exist. Moves between sites and conformers are taken to be faster than the step. One calculator jumped between all these structures, which is the likely cause of any warning on its trajectory's energy.", "known_errors": ["Against 15 barriers of small molecules on Ru, Rh, Ir and NiAl, derived from measurements (three are those of functionals that match molecular beams, one of them RPBE), the mean absolute error was 0.41 eV (46% of the mean size) in rev-vdW-DF2, 0.50 (55%) in r²SCAN+rVV10, 0.35 (39%) in optB88-vdW and 0.16 (18%) in RPBE. On average rev-vdW-DF2 put the 7 from the gas 0.56 eV (77%) too low, the 5 splittings on the surface 0.29 eV (31%) too low and the 3 recombinations 0.28 eV (22%) too high. In rev-vdW-DF2, 29 differences between them of over 0.2 eV (0.87 on average) were 58% off, and 86% had the right sign. So rev-vdW-DF2 missed our pass mark (0.2 eV and 25%, with differences under 50% off and 85% right in sign). RPBE met it. Trends between faces are barely tested. No measured case had a halogen, a precursor or a large ligand, or was on Mo or a silicide.", "In all 26 whole reactions that were checked against tabulated enthalpies (of metal halides, carbonyls and RuO₄), all four methods put the way from the gaseous precursor to the film too far uphill, by a mean 1.6 to 1.9 eV a molecule (47% to 57% of the mean size). Their spread doesn't show this error, and how it's shared among the steps is unknown.", "A random 162 steps were searched again on PET-MAD alone, about three times as hard and from another seed. In rev-vdW-DF2 its top was over 0.1 eV lower (about 14% of a typical barrier) in 24, and that much higher in 11. Only 10 of the lower ones were converged saddles that lead to the products, and those were at most 0.5 eV lower.", "As a test of the program alone, VASP made r²SCAN+rVV10 single points on the same structures for 1099 steps of smaller fragments without spin. Its barriers differed from our DFT code's by a mean 0.004 eV (0.6% of their mean size), and by at most 0.03."], "outcome": "The top is a saddle that was converged on DFT's forces, with a negative curvature along its mode. DFT relaxations from its two sides gave the structures before and after it. Those could stop at 0.05 eV/Å, so either may be a shelf and no true minimum.", "top_above_the_reactants_eV": {"rev-vdW-DF2": 0.78, "r²SCAN+rVV10": 0.88, "optB88-vdW": 0.8, "RPBE": 0.67, "range": "0.21 eV, 27% of their mean size (0.10 eV without RPBE)"}, "top_above_the_free_molecule_eV": {"rev-vdW-DF2": -1.99, "r²SCAN+rVV10": -2.02, "optB88-vdW": -1.96, "RPBE": -0.85, "range": "1.17 eV, 69% of their mean size (0.06 eV without RPBE)", "signs": "agree"}, "reaction_energy_eV": {"rev-vdW-DF2": -0.01, "r²SCAN+rVV10": 0.03, "optB88-vdW": 0.05, "RPBE": -0.16, "range": "0.21 eV, of values near zero (0.06 eV without RPBE)", "signs": "differ, but only by RPBE's"}, "rates": {"about": "By transition-state theory, at kT/h over the highest in free energy of the top and the two sides, with no tunnelling, diffusion or count of equivalent paths. Where two fragments meet, a constant is per site, and is to be multiplied by both coverages. The adsorbate's atoms vibrate harmonically on a rigid slab, with imaginary modes and those under 50 cm⁻¹ raised to that, which understates the entropy of what is loosely bound.", "°C": [200, 300, 400], "forward": {"rev-vdW-DF2_zero_point_change_to_the_top_eV": -0.05, "rev-vdW-DF2_prefactor_over_the_top_at_300_°C_per_s": "2.2e+13", "log10_rate_constant_per_s": {"rev-vdW-DF2": [5.5, 6.9, 7.9], "r²SCAN+rVV10": [4.4, 6.0, 7.2], "optB88-vdW": [5.2, 6.7, 7.7], "RPBE": [6.6, 7.9, 8.7], "range": [2.2, 1.9, 1.5], "range_without_RPBE": [1.1, 0.9, 0.7]}}, "backward": {"rev-vdW-DF2_zero_point_change_to_the_top_eV": -0.03, "rev-vdW-DF2_prefactor_over_the_top_at_300_°C_per_s": "7.5e+12", "log10_rate_constant_per_s": {"rev-vdW-DF2": [4.7, 6.2, 7.2], "r²SCAN+rVV10": [4.1, 5.6, 6.7], "optB88-vdW": [5.1, 6.5, 7.4], "RPBE": [4.3, 5.8, 6.9], "range": [1.0, 0.9, 0.7], "range_without_RPBE": [1.0, 0.9, 0.7]}}, "from_the_gas": {"about": "Of an ideal gas that is trapped at every collision, and then either leaves or takes this step, on 15 sites a nm².", "collisions_per_site_and_s_at_10_Pa": [5300.0, 4800.0, 4500.0], "log10_chance_per_collision": {"rev-vdW-DF2": [0.0, 0.0, 0.0], "r²SCAN+rVV10": [0.0, 0.0, 0.0], "optB88-vdW": [0.0, 0.0, 0.0], "RPBE": [0.0, 0.0, 0.0], "range": [0.0, 0.0, 0.0], "range_without_RPBE": [0.0, 0.0, 0.0]}}}, "in_rev-vdW-DF2": {"apart": {"Al(N(CH3)2)Br2*": "Al to 4 Al and 1 Zr; Br to 1 Al; N to 1 Al", "AlBr2*": "Al to 4 Al and 1 Zr; Br to 1 Al (×2)", "N(CH3)2*": "N to 2 Al"}, "along_the_path": {"before": {"eV_against_the_top_on_the_structures_mesh": -0.67, "parting_Al1–N8_Å": 1.99, "bonded": "Al to 3 Al and 1 Zr; Br to 1 Al (×2); N to 1 Al"}, "top": {"eV_against_the_top_on_the_structures_mesh": 0.0, "parting_Al1–N8_Å": 3.06, "bonded": "Al to 4 Al and 1 Zr; Br to 1 Al (×2); N to 1 Al"}, "after": {"eV_against_the_top_on_the_structures_mesh": -0.77, "parting_Al1–N8_Å": 3.91, "bonded": "Al to 4 Al and 1 Zr; Br to 1 Al (×2); N to 2 Al"}}, "at_the_top": {"bonds_to_the_slab_Å": {"Al1–Zr(s)": [2.71], "Al1–Al(s)": [2.87, 2.9, 2.99, 3.01], "Br2–Al(s)": [2.84], "Br3–Al(s)": [2.84], "N8–Al(s)": [1.87]}, "own_bonds_Å": {"Al1–Br2": 2.4, "Al1–Br3": 2.41, "C4–N8": 1.46, "N8–C9": 1.46}, "bader_charge_e": -1.43, "bader_charges_e": {"Al1": 0.9, "Br2": -0.78, "Br3": -0.78, "C4": 0.32, "N8": -1.38, "C9": 0.32}, "work_function_eV": {"clean": 4.21, "with_it": 4.23}, "d_band_centre_of_the_bonded_atoms_when_clean_eV": 1.24, "largest_move_of_a_slab_atom_Å": 0.15, "wavenumbers_cm-1": "122i 26 40 49 70 74 88 125 127 139 173 217 235 269 319 331 342 492 933 1038 1067 1113 1128 1225 1389 1409 1413 1426 1437 1461 2844 2867 2895 2909 2984 2985", "structure_Å": "Al1 0.00 0.00 1.24; Br2 1.90 0.11 2.70; Br3 -1.96 0.52 2.54; C4 1.14 -3.57 2.76; H5 1.26 -2.98 3.68; H6 0.88 -4.61 3.05; H7 2.11 -3.59 2.24; N8 0.11 -2.99 1.90; C9 -1.17 -2.97 2.59; H10 -1.96 -2.54 1.96; H11 -1.12 -2.37 3.52; H12 -1.49 -3.99 2.89; Zr(s) 0.05 -0.13 -1.47; Al(s) 2.58 -0.59 0.04; Al(s) 0.57 -2.59 0.14; Al(s) -2.60 0.41 -0.22; Al(s) -0.52 2.49 -0.34"}}, "notes": ["No barrier was sought between the gas and its adsorbed state."], "run_times": ["a search for a fragment's poses with the learned potential PET-MAD (96 atoms): 582 s on 16 vCPUs (Intel Xeon).", "a search for a step's saddles with the learned potential PET-MAD (96 atoms): 1,262 s on 16 vCPUs (AMD EPYC).", "rev-vdW-DF2 search for a saddle and its ends in our DFT code, with the learned potential PET-MAD choosing the steps, 2 runs (96 atoms): 759 to 767 s each on 16 vCPUs (Intel Xeon).", "rev-vdW-DF2 relaxation of a slab in our DFT code (84 atoms): 34 s on 16 vCPUs (Intel Xeon).", "rev-vdW-DF2 single point on a slab in our DFT code, with a search for lower electronic states, 3 runs (84 to 96 atoms): 63 to 272 s each on 16 vCPUs (AMD EPYC, Intel Xeon).", "r²SCAN+rVV10 single point on a slab in our DFT code, with a search for lower electronic states, 2 runs (84 to 96 atoms): 99 to 274 s each on 16 vCPUs (AMD EPYC, Intel Xeon).", "optB88-vdW single point on a slab in our DFT code, with a search for lower electronic states, 2 runs (84 to 96 atoms): 52 to 56 s each on 16 vCPUs (AMD EPYC).", "RPBE single point on a slab in our DFT code, with a search for lower electronic states, 2 runs (84 to 96 atoms): 23 to 31 s each on 16 vCPUs (AMD EPYC).", "searches for saddles and their ends with a learned potential, and not DFT (96 atoms): 29 s on one shared H100.", "rev-vdW-DF2 force constants of an adsorbate by finite differences in our DFT code, 2 runs (96 atoms): 558 to 577 s each on 16 vCPUs (AMD EPYC, Intel Xeon)."]}